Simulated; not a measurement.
{"material": "amorphous Hf₅₄Ta₄₆ oxide", "nominal_atomic_percent": {"Hf": 16.72, "O": 69.04, "Ta": 14.24}, "how_its_cells_were_made": "The learned potential PET-MAD-S 1.6 cooled 6 melts of about 98 atoms (starting temperature 4500 K) at 98 to 99 K/ps, with its pressure corrected to DFT's, to 45% of their starting temperature, and then to 300 K in a few ps. VASP, in r²SCAN+rVV10 without spin, then relaxed each glass's atoms and volume at 0 K. Springs kept the hot anions from pairing. So fast a quench leaves more disorder than a real glass has, and the composition may really crystallise or unmix.", "cell": "Number 1 of 6. One cell's values scatter about the glass's.", "atoms_in_the_cell": {"Hf": 17, "O": 69, "Ta": 14}, "structure": {"method": "A learned potential's quench, last relaxed in r²SCAN+rVV10 by our DFT code.", "cubic_cell_side_angstrom": 10.912, "positions_angstrom": {"Hf": [[3.5, 10.48, 9.39], [1.74, 4.52, 8.48], [5.67, 7.13, 9.81], [8.12, 9.86, 3.93], [0.27, 10.19, 8.96], [0.75, 7.13, 0.13], [0.93, 2.11, 10.62], [8.55, 0.23, 6.94], [3.85, 2.84, 0.39], [7.19, 6.45, 2.61], [2.89, 7.61, 7.78], [10.01, 2.34, 4.86], [1.57, 4.9, 5.08], [7.17, 2.03, 2.58], [5.36, 9.68, 1.69], [0.8, 7.43, 3.3], [5.99, 8.9, 6.71]], "O": [[9.83, 6.43, 10.5], [5.43, 5.59, 3.03], [3.69, 4.51, 1.73], [6.86, 10.26, 8.02], [0.58, 9.05, 10.59], [0.39, 5.78, 1.87], [10.31, 8.19, 8.4], [4.32, 1.44, 9.98], [2.38, 1.82, 1.22], [7.57, 2.99, 0.84], [8.53, 0.82, 4.89], [1.87, 6.47, 9.39], [2.83, 0.08, 5.0], [6.33, 8.71, 0.09], [6.23, 3.03, 4.05], [0.25, 6.34, 4.89], [10.09, 8.7, 4.37], [3.53, 3.46, 7.81], [9.39, 10.74, 2.61], [4.59, 0.27, 7.78], [9.13, 6.85, 6.67], [5.98, 3.18, 9.41], [0.25, 3.89, 3.84], [7.84, 5.94, 4.35], [9.04, 4.04, 5.96], [8.61, 5.36, 1.85], [10.62, 0.53, 10.83], [2.21, 8.62, 3.98], [4.57, 6.07, 8.37], [10.53, 10.14, 6.83], [6.43, 6.98, 6.52], [10.6, 3.27, 0.81], [5.77, 9.71, 4.88], [2.49, 6.01, 3.56], [4.61, 8.13, 2.83], [4.68, 8.6, 8.65], [7.6, 7.85, 8.97], [6.93, 5.68, 10.55], [7.21, 1.75, 7.42], [4.05, 9.95, 0.27], [0.75, 3.78, 6.54], [1.27, 7.96, 6.55], [1.25, 10.59, 2.16], [8.88, 9.46, 0.31], [7.36, 8.38, 2.76], [8.07, 9.34, 5.98], [9.91, 1.83, 6.89], [1.75, 0.66, 9.35], [6.76, 0.07, 2.56], [3.89, 4.46, 5.11], [8.9, 2.95, 9.32], [4.53, 6.68, 0.4], [8.95, 2.9, 3.17], [2.38, 3.73, 10.25], [0.64, 1.33, 4.15], [2.58, 5.72, 6.83], [8.18, 5.05, 8.22], [5.24, 2.51, 1.86], [6.75, 0.42, 10.27], [2.23, 7.48, 1.47], [0.44, 2.99, 8.88], [3.11, 2.59, 3.63], [6.24, 4.34, 6.54], [3.99, 8.41, 6.16], [9.15, 10.62, 8.88], [2.11, 9.27, 8.52], [10.67, 5.33, 8.24], [10.62, 8.2, 1.79], [3.96, 10.68, 2.87]], "Ta": [[4.45, 4.75, 6.95], [3.71, 6.51, 2.1], [3.78, 9.46, 4.49], [7.7, 5.56, 6.16], [10.43, 8.31, 6.2], [9.25, 6.71, 8.78], [2.25, 0.89, 3.29], [5.94, 1.21, 8.68], [10.14, 4.31, 2.23], [7.49, 3.9, 10.16], [10.54, 10.08, 1.32], [9.82, 3.6, 7.75], [7.7, 9.7, 9.89], [4.62, 3.74, 3.39]]}}, "density": {"method": "The volume that VASP's r²SCAN+rVV10 gave after the learned potential's quench.", "known_error": "It was 4% from the measured density (root mean square) in 45 oxide glasses and dense films.", "g_per_cm3": 8.53}, "thermal_conductivity": {"method": "Calculated by the harmonic theory of Allen and Feldman, in r²SCAN+rVV10 without spin, by our plane-wave PAW DFT code. That relaxed the cell's atoms again at its volume, to 0.003 eV/Å, and found its force constants by perturbation theory, at 500 eV and Γ. They were interpolated to 4×4×4 wavevectors, with the long-ranged forces of the Born charges. A mode's diffusivity sums its couplings to the others by the heat flux, and we gave that sum's delta function a Gaussian's standard deviation of 1.1 meV, which is four spacings of the lower half of the modes. The modes have Bose–Einstein statistics, and the structure is frozen at every temperature. Anharmonicity, the long free paths of sound waves, any electrons' heat and a film's interfaces are left out.", "known_error": "It usually reads low, and it failed its check on films. For about 55 bulk oxide glasses at room temperature, it gave a median 0.8 of the measured value, and 0.65 to 1.1 for eight in ten. About a quarter of those were measured as diffusivities, which we multiplied by our own heat capacities. For 19 oxide and nitride films the median was 0.8 too, but that range was 0.5 to 1.6, and it predicted the changes between one laboratory's films no better than assuming none. In–Zn and In–Ga–Zn oxides read 0.45 to 0.75, and no oxide of Hf or Zr could be checked. Other temperatures are nearly unchecked, and the cold values can be much lower still, as Si₃N₄'s was at 100 K.", "at_300_k_w_per_m_k": 0.754, "along_x_y_and_z_at_300_k_w_per_m_k": [0.79, 0.742, 0.73], "by_temperature_w_per_m_k": {"100 K": 0.383, "150 K": 0.521, "200 K": 0.623, "250 K": 0.699, "300 K": 0.754, "400 K": 0.826, "500 K": 0.868, "600 K": 0.893}}, "dielectric_response": {"method": "Perturbation theory in r²SCAN+rVV10 by our DFT code, on a shifted 2×2×2 mesh, with the ions' part from the harmonic modes at Γ. One soft mode can dominate that part in a cell.", "known_error": "These weren't themselves checked against measurements. In 356 oxide cells both constants were a median 2% above those of a method in VASP, whose static constant erred by about 25% against measured oxides. That one was 1.6 to 1.8 times too high for five of nine films with much La or Zr, and only 0.4 to 0.6 of the four highest measured constants, those of Nb₂O₅, SrTa₂O₆, LaLuO₃ and a bismuth borate.", "electronic_dielectric_constant": 4.32, "static_dielectric_constant": 19.8, "mean_born_charges_e": {"Hf": 5.2, "O": -2.48, "Ta": 5.93}}, "run_times": ["r²SCAN+rVV10 relaxation, perturbation theory with a field and Allen–Feldman sums in our DFT code (100 atoms): 761 s on 16 vCPUs (AMD EPYC)."]}